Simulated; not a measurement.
{"formula": "Pb3ZrTi2O9", "space_group": "Pmm2", "property": "orbital make-up of the electronic states", "method": {"name": "r²SCAN, with Löwdin's projections of the states", "program": "our DFT code", "known_error": "In our tests on 61 crystals, our DFT code and VASP agreed within 0.05 eV on a centre and 1 point on a share nine times in ten, but another choice of orbitals often changes a share by 10 to 60% of itself, and typically moves a centre by 0.1 eV, or by 0.3 for an early metal's d and 0.7 for a metal's p."}, "notes": ["Our DFT code projects the states on free atoms' orbitals, made orthogonal by Löwdin's method, and our own script averages over energy, so counts and shares are approximate.", "A shell's centre is the mean energy of the middle 80% of its filled states, over all its element's atoms, and its marks are the means around their 10% and 90% points. Its count includes its share of the bonds, so a formally empty shell has one too.", "What a shell has below the lowest energy that is counted, as in the 2s bands of N, O and F, is left out, so its count can be short.", "Energies are from the valence-band top, and states are counted down to −12 eV, or −17 for Pb 6s. A shell may have gaps between its marks, so its centre is a mean and needn't be a level. Weight in a distant band can pull a mark far out, and the centre too.", "The shares of the highest filled and the lowest empty state are means over any states that are degenerate with them. Those within 0.3 eV can differ, since a flatter band nearby can outweigh that state.", "The rest of the states lies in shells that aren't named, such as most elements' outer s, or in no orbital, as between the atoms. Most metals' empty p shells aren't projected on, so their neighbours' counts and shares take in part of that weight.", "These states are calculated without spin–orbit coupling, which would split Pb 6p.", "The remaining notes are on the crystal's structure and ground state.", "The gap in r²SCAN is typically 20 to 30% too narrow, by our tests."], "values": {"filled_shells": {"Pb 6s": {"electrons_per_atom": 1.8, "centre_eV": -5.65, "lower_mark_eV": -7.5, "upper_mark_eV": -0.9}, "Pb 6p": {"electrons_per_atom": 0.9, "centre_eV": -3.4, "lower_mark_eV": -4.7, "upper_mark_eV": -1.3}, "Zr 4d": {"electrons_per_atom": 1.8, "centre_eV": -3.59, "lower_mark_eV": -5.7, "upper_mark_eV": -1.7}, "Ti 3d": {"electrons_per_atom": 2.0, "centre_eV": -3.48, "lower_mark_eV": -5.1, "upper_mark_eV": -1.8}, "O 2p": {"electrons_per_atom": 4.9, "centre_eV": -2.68, "lower_mark_eV": -4.7, "upper_mark_eV": -1.1}}, "shares_within_0.3_eV_of_the_valence_band_top_percent": {"O 2p": 68, "Pb 6s": 24, "Pb 6p": 5, "Ti 3d": 1, "the rest": 1}, "shares_within_0.3_eV_of_the_conduction_band_bottom_percent": {"Ti 3d": 88, "O 2p": 5, "Zr 4d": 4, "Pb 6p": 3, "the rest": 1}, "shares_of_the_highest_filled_state_percent": {"O 2p": 70, "Pb 6s": 25, "Pb 6p": 4, "Ti 3d": 1, "the rest": 1}, "shares_of_the_lowest_empty_state_percent": {"Ti 3d": 89, "Zr 4d": 8, "O 2p": 2, "Pb 6p": 1}}, "structure": {"cell": {"a": 3.965, "b": 11.792, "c": 4.367}, "sites": [["Pb", "1a", 0, 0, 0], ["Pb", "2g", 0, 0.3251, 0.0011], ["Zr", "1d", 0.5, 0.5, 0.5586], ["Ti", "2h", 0.5, 0.1622, 0.5511], ["O", "1b", 0, 0.5, 0.6613], ["O", "1c", 0.5, 0, 0.6529], ["O", "1d", 0.5, 0.5, 0.1114], ["O", "2g", 0, 0.1625, 0.6438], ["O", "2h", 0.5, 0.163, 0.1517], ["O", "2h", 0.5, 0.3231, 0.6486]], "relaxed_in": "r²SCAN", "starting_structure": "a calculated one from the Materials Project"}, "ground_state": {"method": "r²SCAN", "program": "our DFT code", "energy_above_hull_meV_per_atom": 23, "magnetic_order": "none"}, "run_times": {"this_property": ["Our DFT code, r²SCAN single point with density of states (15 atoms, 126 k-points, 910-point k-mesh for the density of states): 40 s on 16 vCPUs (AMD EPYC)."]}}